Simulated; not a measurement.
{"formula": "TlHF3", "space_group": "C2/c", "property": "band gap", "method": {"name": "HSE06, without phonons or spin–orbit coupling, but for the values that name the coupling", "program": "dft", "known_error": "In our tests on 150 semiconductors to which it gave 1 to 4 eV, HSE06 missed the measured gap by 0.3 eV on average, and was up to about 1 eV too narrow in ionic ones."}, "notes": ["HSE06's band edges were sought on its k-mesh, at points where the ground state's bands lie at or near their edges, and where its own levels pointed to a narrower gap. So a place that symmetry doesn't fix is usually taken from those bands, and is only rough.", "The change that spin–orbit coupling makes to the gap is from HSE06 made self-consistent with it.", "Coordinates of k are in the reciprocal axes of the conventional cell."], "structure": {"cell": {"a": 9.312, "b": 10.395, "c": 5.688, "beta": 106.37}, "sites": [["Tl", "4e", 0, 0.0951, 0.25], ["Tl", "4e", 0, 0.6062, 0.25], ["H", "8f", 0.251, 0.2, 0.778], ["F", "8f", 0.1162, 0.2888, 0.0996], ["F", "8f", 0.1378, 0.202, 0.6766], ["F", "8f", 0.1413, 0.4592, 0.5279]], "relaxed_in": "r²SCAN", "starting_structure": "a calculated one from the Alexandria database"}, "values": {"band_gap_eV": 2.67, "gap_type": "indirect", "valence_top_at": "Γ", "conduction_bottom_at": "near k = (0.4, 0, −0.01)", "least_direct_gap_eV": 2.71, "least_direct_gap_at": "near k = (0.23, 0, −0.01)", "band_gap_with_spin_orbit_eV": 2.66, "least_direct_gap_with_spin_orbit_eV": 2.71}, "ground_state": {"method": "r²SCAN", "program": "dft", "energy_above_hull_meV_per_atom": 47, "band_gap_eV": 2.07, "band_gap_with_spin_orbit_eV": 2.06, "magnetic_order": "none"}, "notes_on_the_results": {"notes": ["At their nearest, the two edges' k-points lie 0.28 Å⁻¹ apart."]}, "run_times": {"this_property": ["HSE06 single point with band energies, 2 runs (20 atoms): 14 s (12 k-points, bands at 2 k-points) and 20 s (45 k-points, bands at 4 k-points) on 16 vCPUs (Intel Xeon).", "HSE06+SOC single point with band energies (20 atoms, 12 k-points, bands at 2 k-points): 60 s on 16 vCPUs (Intel Xeon).", "Together these used 25 vCPU-minutes."]}}